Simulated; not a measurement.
{"formula": "Ti3Pd2Pt3", "space_group": "Immm", "property": "plasma frequency and Fermi velocity", "method": {"name": "r²SCAN", "program": "The DFT code and BoltzTraP2 26.3.1", "known_error": "In our tests on 28 metals, its plasma frequencies missed the measured ones by 13% in the median and were mostly too high, most of all in the magnets Fe and FeSn, at 1.7 and 2.6 times the measured."}, "notes": ["BoltzTraP2 interpolated the bands from 777 irreducible k-points. The sums over the Fermi surface are at 300 K, without spin–orbit coupling. The plasma frequency is Drude's, unscreened. All electrons are taken to have one mean free path λ, which isn't calculated. Correlations that make electrons heavier are left out."], "structure": {"cell": {"a": 3.548, "b": 4.094, "c": 16.918}, "sites": [["Ti", "2a", 0, 0, 0], ["Ti", "4j", 0.5, 0, 0.3612], ["Pd", "4i", 0, 0, 0.2476], ["Pt", "2c", 0.5, 0.5, 0], ["Pt", "4j", 0.5, 0, 0.1144]], "relaxed_in": "r²SCAN", "starting_structure": "a calculated one from the Alexandria database"}, "values": {"plasma_frequency_eV": 3.33, "rms_fermi_velocity_1e5_m_per_s": 3.03, "resistivity_times_mean_free_path_1e-16_ohm_m2": 15.8, "lowest_plasma_frequency_eV": 1.37, "highest_plasma_frequency_eV": 4.97, "resistivity_times_mean_free_path_along_best_axis_1e-16_ohm_m2": 7.73, "resistivity_times_mean_free_path_along_worst_axis_1e-16_ohm_m2": 57.6}, "ground_state": {"method": "r²SCAN", "program": "dft", "energy_above_hull_meV_per_atom": 30, "magnetic_order": "none"}, "notes_on_the_results": {"notes": ["The plasma frequency is 4.97 eV along a, 2.57 along b and 1.37 along c, with a root mean square of 3.33. On their own k-mesh, these sums have 0.71 states per eV and atom at the Fermi level.", "The resistivity times λ is 7.73 × 10⁻¹⁶ Ω m² along a, 23.5 along b and 57.6 along c, with a harmonic mean of 15.8."]}, "run_times": {"this_property": ["r²SCAN single point with band energies (8 atoms, 400 k-points, bands at 120 k-points): 24 s on 4 vCPUs (AMD EPYC).", "r²SCAN single point with band energies, 4 runs (8 atoms, 400 k-points): from 10 s (bands at 320 k-points) to 15 s (bands at 777 k-points) on 16 vCPUs (AMD EPYC), summing to 49 s.", "BoltzTraP2, band interpolation and Boltzmann transport, 3 runs (8 atoms, 7 bands): from 4 s (120 irreducible k-points) to 5 s (777 irreducible k-points) on 4 vCPUs (AMD EPYC), summing to 13 s.", "Together these used 16 vCPU-minutes."]}}